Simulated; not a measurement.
{"step": "CH3C(O)2CC(CH2)O* → CH3C(O)O* + CH2C(C)O*", "face": "Rh(211)", "about": "Part of a network of reactions for the thermal atomic layer deposition of Rh on itself. The slab was cut from the crystal at rev-vdW-DF2's lattice (a = 3.811 Å), and is 8.4 Å thick, with its lowest 50% of atoms held. It has (111) terraces three atoms wide, between (100) steps. In rev-vdW-DF2's tests of this slab with Cl, CO and an adatom, a finer k-mesh than the energies' moved an energy of adsorption by up to 0.02 eV (1.3%), a wider cell (where the site was the same) by 0.006 eV (0.4%), and more held layers by 0.03 eV (1.7%), where the percentages are of those energies' mean size. The clean slab has no moment in rev-vdW-DF2, but r²SCAN+rVV10 has a magnetic state that is 2 meV an atom lower, which isn't used.", "method": "Plane-wave PAW DFT in our DFT code. rev-vdW-DF2 made the structures and vibrations, from starts that learned potentials proposed, and r²SCAN+rVV10, optB88-vdW and RPBE are single points on those structures. optB88-vdW is close kin to rev-vdW-DF2, so their agreement shows little, and RPBE has no dispersion, so it binds large fragments too weakly. A star marks what is adsorbed. Each fragment is alone in its cell on a clean face, where a film that grows is crowded and rough. Energies are electronic, with no zero-point energy unless they say so. The slab is Rh72, with its lowest 36 atoms held, in a cell of 1.07 nm² by 25 Å, with a dipole correction. Its k-mesh is 2×2 shifted for structures and 3×3 for energies, which are extrapolated from a Gaussian smearing of 0.2 eV. Each energy had a search for lower electronic states. rev-vdW-DF2's also tested for a magnet, and the other methods have spin only where it found one. Wavenumbers are with the slab held still, so by the reduced mass the stretch of a bond to one of its atoms is too low, by up to about half where that atom is much the lighter. Reactants and products are each at their lowest found, and apart, from runs that aren't among those timed here. Atoms count as bonded within 1.22 times the sum of their covalent radii plus 0.1 Å, and hollows of different stacking aren't told apart.", "search": "The learned potential PET-MAD began 18 scans and 40 guesses with the bonds half made, and refined the lowest, which it also tried at 24 other places. Another learned potential climbed from 32 copies of the lowest tops. DFT tried 2 of the lowest paths, and a lower one may exist. Moves between sites and conformers are taken to be faster than the step. One calculator jumped between all these structures, which is the likely cause of any warning on its trajectory's energy.", "known_errors": ["Against 15 barriers of small molecules on Ru, Rh, Ir and NiAl, derived from measurements (three are those of functionals that match molecular beams, one of them RPBE), the mean absolute error was 0.41 eV (46% of the mean size) in rev-vdW-DF2, 0.50 (55%) in r²SCAN+rVV10, 0.35 (39%) in optB88-vdW and 0.16 (18%) in RPBE. On average rev-vdW-DF2 put the 7 from the gas 0.56 eV (77%) too low, the 5 splittings on the surface 0.29 eV (31%) too low and the 3 recombinations 0.28 eV (22%) too high. In rev-vdW-DF2, 29 differences between them of over 0.2 eV (0.87 on average) were 58% off, and 86% had the right sign. So rev-vdW-DF2 missed our pass mark (0.2 eV and 25%, with differences under 50% off and 85% right in sign). RPBE met it. Trends between faces are barely tested. No measured case had a halogen, a precursor or a large ligand, or was on Mo or a silicide.", "A random 162 steps were searched again on PET-MAD alone, about three times as hard and from another seed. In rev-vdW-DF2 its top was over 0.1 eV lower (about 14% of a typical barrier) in 24, and that much higher in 11. Only 10 of the lower ones were converged saddles that lead to the products, and those were at most 0.5 eV lower.", "As a test of the program alone, VASP made r²SCAN+rVV10 single points on the same structures for 1099 steps of smaller fragments without spin. Its barriers differed from our DFT code's by a mean 0.004 eV (0.6% of their mean size), and by at most 0.03."], "outcome": "The top is a saddle that was converged on DFT's forces, with a negative curvature along its mode. DFT relaxations from its two sides gave the structures before and after it. Those could stop at 0.05 eV/Å, so either may be a shelf and no true minimum.", "top_above_the_reactants_eV": {"rev-vdW-DF2": 0.59, "r²SCAN+rVV10": 0.6, "optB88-vdW": 0.57, "RPBE": 0.53, "range": "0.07 eV, 12% of their mean size (0.03 eV without RPBE)"}, "reaction_energy_eV": {"rev-vdW-DF2": -1.38, "r²SCAN+rVV10": -1.38, "optB88-vdW": -1.36, "RPBE": -2.22, "range": "0.86 eV, 54% of their mean size (0.02 eV without RPBE)", "signs": "agree"}, "rates": {"about": "By transition-state theory, at kT/h over the highest in free energy of the top and the two sides, with no tunnelling, diffusion or count of equivalent paths. Where two fragments meet, a constant is per site, and is to be multiplied by both coverages. The adsorbate's atoms vibrate harmonically on a rigid slab, with imaginary modes and those under 50 cm⁻¹ raised to that, which understates the entropy of what is loosely bound.", "°C": [200, 300, 400], "forward": {"rev-vdW-DF2_zero_point_change_to_the_top_eV": -0.05, "rev-vdW-DF2_prefactor_over_the_top_at_300_°C_per_s": "2.1e+13", "log10_rate_constant_per_s": {"rev-vdW-DF2": [7.4, 8.5, 9.3], "r²SCAN+rVV10": [7.4, 8.5, 9.2], "optB88-vdW": [7.7, 8.7, 9.5], "RPBE": [8.1, 9.1, 9.8], "range": [0.7, 0.6, 0.6], "range_without_RPBE": [0.3, 0.2, 0.3]}}, "backward": {"rev-vdW-DF2_zero_point_change_to_the_top_eV": -0.02, "rev-vdW-DF2_prefactor_over_the_top_at_300_°C_per_s": "1.9e+11", "log10_rate_constant_per_s": {"rev-vdW-DF2": [-9.5, -5.9, -3.3], "r²SCAN+rVV10": [-9.6, -5.9, -3.4], "optB88-vdW": [-9.0, -5.5, -3.0], "RPBE": [-17.8, -12.7, -9.2], "range": [8.8, 7.2, 6.2], "range_without_RPBE": [0.6, 0.4, 0.4]}}}, "in_rev-vdW-DF2": {"apart": {"CH3C(O)2CC(CH2)O*": "C to 1 Rh; O to 1 Rh (×2); C to 2 Rh; O to 2 Rh", "CH3C(O)O*": "O to 1 Rh (×2)", "CH2C(C)O*": "C to 3 Rh; C to 2 Rh; C to 1 Rh; O to 1 Rh"}, "along_the_path": {"before": {"eV_against_the_top_on_the_structures_mesh": -0.59, "parting_C6–C7_Å": 1.55, "bonded": "C to 1 Rh; O to 1 Rh (×2); C to 2 Rh; O to 2 Rh"}, "top": {"eV_against_the_top_on_the_structures_mesh": 0.0, "parting_C6–C7_Å": 2.1, "bonded": "C to 1 Rh; O to 1 Rh (×2); C to 2 Rh; O to 2 Rh"}, "after": {"eV_against_the_top_on_the_structures_mesh": -0.87, "parting_C6–C7_Å": 3.75, "bonded": "C to 1 Rh; O to 1 Rh (×2); C to 4 Rh; O to 2 Rh"}}, "at_the_top": {"bonds_to_the_slab_Å": {"C1–Rh(s)": [2.16], "O5–Rh(s)": [2.07], "C6–Rh(s)": [1.95, 1.98], "O12–Rh(s)": [2.07], "O13–Rh(s)": [2.1, 2.14]}, "own_bonds_Å": {"C1–C4": 1.45, "C4–O5": 1.3, "C4–C6": 1.46, "C7–C8": 1.51, "C7–O12": 1.3, "C7–O13": 1.35}, "bader_charge_e": -1.27, "bader_charges_e": {"C1": -0.12, "C4": 0.7, "O5": -1.04, "C6": -0.29, "C7": 1.31, "C8": 0.04, "O12": -1.05, "O13": -1.03}, "work_function_eV": {"clean": 5.15, "with_it": 4.8}, "d_band_centre_of_the_bonded_atoms_when_clean_eV": -1.75, "largest_move_of_a_slab_atom_Å": 0.15, "wavenumbers_cm-1": "511i 111 139 154 187 199 249 256 262 294 315 341 372 457 503 566 607 636 641 702 844 917 941 973 987 990 1146 1212 1283 1288 1340 1384 1418 1421 2946 2985 3023 3055 3067", "structure_Å": "C1 0.00 0.00 1.46; H2 -0.57 0.80 1.96; H3 0.99 -0.18 1.88; C4 -0.78 -1.20 1.22; O5 -2.05 -1.22 1.48; C6 -0.19 -2.39 0.61; C7 1.62 -2.97 1.47; C8 1.21 -3.31 2.89; H9 2.11 -3.63 3.44; H10 0.48 -4.13 2.89; H11 0.79 -2.43 3.38; O12 2.30 -1.88 1.30; O13 1.97 -4.04 0.72; Rh(s) 0.52 0.45 -0.58; Rh(s) -3.25 -2.14 0.06; Rh(s) 0.24 -2.12 -1.30; Rh(s) -1.23 -3.92 0.00; Rh(s) 2.70 -1.27 -0.64; Rh(s) 2.34 -3.82 -1.37; Rh(s) 0.82 -5.65 0.03"}}, "run_times": ["a search for a fragment's poses with the learned potential PET-MAD (85 atoms): 741 s on 16 vCPUs (Intel Xeon).", "a search for a step's saddles with the learned potential PET-MAD (85 atoms): 1,108 s on 16 vCPUs (Intel Xeon).", "rev-vdW-DF2 search for a saddle and its ends in our DFT code, with the learned potential PET-MAD choosing the steps (85 atoms): 874 s on 16 vCPUs (Intel Xeon).", "rev-vdW-DF2 relaxation of a slab in our DFT code (72 atoms): 34 s on 16 vCPUs (AMD EPYC).", "rev-vdW-DF2 single point on a slab in our DFT code, with a search for lower electronic states, 3 runs (72 to 85 atoms): 25 to 369 s each on 16 vCPUs (AMD EPYC).", "r²SCAN+rVV10 single point on a slab in our DFT code, with a search for lower electronic states, 2 runs (72 to 85 atoms): 122 to 368 s each on 16 vCPUs (AMD EPYC, Intel Xeon).", "optB88-vdW single point on a slab in our DFT code, with a search for lower electronic states, 2 runs (72 to 85 atoms): 38 to 85 s each on 16 vCPUs (AMD EPYC).", "RPBE single point on a slab in our DFT code, with a search for lower electronic states, 2 runs (72 to 85 atoms): 29 to 55 s each on 16 vCPUs (AMD EPYC).", "searches for saddles and their ends with a learned potential, and not DFT (85 atoms): 14 s on one shared H100.", "rev-vdW-DF2 force constants of an adsorbate by finite differences in our DFT code, 3 runs (85 atoms): 451 to 687 s each on 16 vCPUs (AMD EPYC, Intel Xeon)."]}